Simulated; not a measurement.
{"formula": "NaErS2", "space_group": "R-3m", "property": "electric field gradients and quadrupole couplings", "method": {"name": "r²SCAN", "program": "our DFT code", "known_error": "In our tests on 74 crystals, 83 quadrupole couplings of various elements lay typically 10% from the measured ones, and within 25% four times in five, though small ones can be far off."}, "notes": ["The gradients are for atoms at rest. Vzz is the tensor's principal value of largest size. A coupling is the size of eQVzz/h, for the isotope's tabulated quadrupole moment Q (Stone, IAEA, INDC(NDS)-0833, 2021).", "Any hyperfine field from the 4f moments of Er is left out.", "The remaining notes are on the crystal's structure and ground state.", "Er is calculated as trivalent, with its 4f electrons held in the core, so their moment and levels are left out. Its PAW file is pslibrary's, regenerated with an added f projector that was set by agreement with VASP.", "The gap in r²SCAN is usually too narrow, but the 4f levels that are left out, above all Pr's and Tb's, can really lie inside a wide gap, and make the real one narrower still."], "caution": "The crystal's structure or ground state is in some doubt; see the notes after the results.", "values": {"sites": {"Na": {"Vzz_1e21_V_per_m2": -0.172, "asymmetry": 0.0, "Vzz_axis": "along c", "isotope": "23Na", "quadrupole_coupling_size_MHz": 0.433, "highest_NQR_line_MHz": 0.217}, "Er": {"Vzz_1e21_V_per_m2": null}, "S": {"Vzz_1e21_V_per_m2": -0.049, "asymmetry": 0.0, "isotope": "33S", "quadrupole_coupling_size_MHz": 0.083, "highest_NQR_line_MHz": 0.041}}}, "structure": {"cell": {"a": 3.931, "c": 19.821}, "sites": [["Na", "3a", 0, 0, 0], ["Er", "3b", 0, 0, 0.5], ["S", "6c", 0, 0, 0.2421]], "relaxed_in": "r²SCAN", "starting_structure": "a measured one from the Crystallography Open Database"}, "ground_state": {"method": "r²SCAN", "program": "our DFT code", "energy_above_hull_meV_per_atom": 0, "magnetic_order_without_4f_moments": "none"}, "notes_on_the_results": {"notes": ["In 10²¹ V/m², Vzz comes out as +2.88 (asymmetry 0.00) at Er. That isn't given as a value, since the 4f electrons are frozen as a round shell, which leaves out their own gradient.", "The remaining notes are on the crystal's structure and ground state.", "Learned potentials relaxed some other structures of this formula and put them higher, and DFT didn't calculate them, so one may still be lower."]}, "run_times": {"this_property": ["Our DFT code, r²SCAN single point with electric field gradients (4 atoms, 500 k-points): 4 s on 4 vCPUs (AMD EPYC)."]}}